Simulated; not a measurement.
{"property": "hyperfine couplings of a paramagnetic defect, as ESR and ENDOR would see them", "host": "wurtzite GaN", "formula": "GaN", "defect": "Fe on a site of Ga next to a vacancy of Ga", "symbol": "Fe_Ga–v_Ga", "charge": 0, "spin_S": "1", "method": "HSE06 in the plane-wave PAW program VASP 6.6.1 (a patched build), in a supercell at a fixed spin. The starting structure and the spin came from an earlier search over sites, shapes and spins, in r²SCAN and HSE06 in our DFT code.", "no_result": "Its calculation didn't finish. So it has no couplings here, which says nothing of the real defect's.", "run_times": ["an HSE06 relaxation and hyperfine couplings in VASP, with no result as it passed its time limit: 60,004 s on 32 vCPUs (AMD EPYC).", "a rough start in PBEsol or PBEsol+U and an HSE06 relaxation of the other state, in VASP (155 atoms): 2,359 s on 32 vCPUs (Intel Xeon)."]}